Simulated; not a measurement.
{"formula": "Sr2BiScO6", "space_group": "P2_1/c", "property": "point defect", "of": {"defect": "N on O's site", "site": ["O", "4e", 0.3257, 0.2134, 0.0391]}, "method": {"name": "HSE06 supercell at one k-point, with the atoms held where r²SCAN left them after a search in PBEsol, and corrected for its size", "program": "VASP 6.6.1, with our DFT code for the band gap and the permittivities, and pydefect 0.10.1 for the correction", "known_error": "Only two deep acceptors' levels were checked, which were 0.06 and 0.13 eV deeper than measured."}, "notes": ["In such a compound of Bi, HSE06's gap may be too wide as well as too narrow, and the levels' depths err with it.", "The remaining notes are on the crystal's structure and ground state.", "The gap in r²SCAN is typically 20 to 30% too narrow, by our tests."], "caution": "Some of these results are doubtful; see the notes after them.", "values": {"host_band_gap_eV": 3.71, "stable_charges": null, "transition_levels": [{"charges": "+3/+2", "above_valence_band_eV": 1.08, "below_conduction_band_eV": 2.62}, {"charges": "+2/0", "above_valence_band_eV": null, "below_conduction_band_eV": null}, {"charges": "0/-1", "above_valence_band_eV": 2.25, "below_conduction_band_eV": 1.45}]}, "structure": {"cell": {"a": 5.784, "b": 5.827, "c": 10.031, "beta": 125.2}, "sites": [["Sr", "4e", 0.2572, 0.0334, 0.7501], ["Bi", "2a", 0, 0, 0], ["Sc", "2d", 0.5, 0, 0.5], ["O", "4e", 0.1758, 0.0187, 0.2499], ["O", "4e", 0.2512, 0.7135, 0.0391], ["O", "4e", 0.3257, 0.2134, 0.0391]], "relaxed_in": "r²SCAN", "starting_structure": "a calculated one from the Alexandria database"}, "ground_state": {"method": "r²SCAN", "program": "our DFT code", "energy_above_hull_meV_per_atom": 0, "magnetic_order": "none"}, "notes_on_the_results": {"notes": ["Charges from +3 to −1 were calculated, in a supercell of 80 atoms whose images lie 11.6 Å apart. There, at one mean-value k-point, away from Γ, VASP relaxed 18 defect structures with PBEsol, and then, with r²SCAN, the best at each charge that the defect held. A relaxation stops, often at its first step in the second functional, once it is predicted to gain under 4 meV more in the first or 8 meV in the second, and that gain is counted. One that runs out of steps may have up to 50 meV left. The size correction (after Kumagai and Oba) uses a static permittivity of 19 to 22 by axis. Of three sites it is on the one that is lowest at a charge of −1, by 0.01 and 0.02 eV in PBEsol. Its other charges were started only there, and on another site its levels may differ.", "VASP then ran HSE06 on five of the defect's structures and on the perfect cell, with the atoms held. Those are the states that were stable in r²SCAN or might become so, and the hybrid hasn't tested any other charge. The valence-band top is the perfect cell's highest level, moved by r²SCAN's step from its k-point to the true top, and the gap of 3.7 eV is HSE06's by our DFT code. These values leave out spin–orbit coupling, which widens the ground state's gap by 0.04 eV.", "The study in r²SCAN has these doubts. The closed shell at a charge of +1 came out unstable beside a stable open one, from whose structure it wasn't started. So a lower form or spin of it may have been missed, and its energy and levels aren't settled. That charge may be the lowest in mid-gap, so the energy there isn't settled. The hybrid ran only on its structures, so a level beside a charge of +1 isn't settled here either.", "As the Fermi level rises through the gap, the defect's charge seems to go from +3 to +2, then 0, then −1. (+3/+2) lies 1.08 eV above the valence-band top and 2.62 eV below the conduction-band bottom. (+2/0) isn't settled, and came out 2.03 eV above the valence-band top and 1.67 eV below the conduction-band bottom. It takes more than one electron at once (negative U), and there the charge +1 lies 0.38 eV higher. (0/−1) lies 2.25 eV above the valence-band top and 1.45 eV below the conduction-band bottom.", "Counting from the valence-band top, the study from r²SCAN's energies, in the same gap, has (+3/+2) at 1.11 eV; (+2/0) at 1.87 eV; (0/−1) at 2.26 eV. Not all of that study's levels are settled.", "At a charge of −1, it has 1 Sc at 2.05 Å, 1 Bi at 2.06 Å and 3 Sr at 2.55 to 2.82 Å, where O had 1 Bi at 2.10 Å, 1 Sc at 2.10 Å and 3 Sr at 2.54 to 2.89 Å. At a charge of 0, with one unpaired electron and 81% of the atoms' spin on one N, it has 1 Bi at 2.12 Å, 1 Sc at 2.16 Å and 3 Sr at 2.65 to 2.84 Å, where O had 1 Bi at 2.10 Å, 1 Sc at 2.10 Å and 3 Sr at 2.54 to 2.89 Å. At a charge of +2, with one unpaired electron and 89% of the atoms' spin on one N and one O, it has 1 O at 1.34 Å, 1 Sc at 2.23 Å and 1 Bi at 2.25 Å, where O had 1 Bi at 2.10 Å, 1 Sc at 2.10 Å and 3 Sr at 2.54 to 2.89 Å, and lies 0.3 Å off the site, and one O atom has moved 1.4 Å towards the defect's site. At a charge of +3, with two unpaired electrons and 85% of the atoms' spin on one N and one O, it has 1 O at 1.28 Å, where O had 1 Bi at 2.10 Å, 1 Sc at 2.10 Å and 3 Sr at 2.54 to 2.89 Å, and lies 0.3 Å off the site, and one O atom has moved 1.5 Å towards the defect's site.", "At a charge of +3, HSE06 leaves a force of 2.0 eV/Å, net of any in the perfect cell, on an atom, so that state might gain up to some tenths of an eV by relaxing.", "No charge more positive than +3 was calculated, though it may reach one, so a level may be missing. Each charge's spin was chosen in PBEsol, at a k-point that splits degenerate levels, so a higher one may be the true one. Only the nearest neighbours are listed, so longer bonds may be left out."]}, "run_times": {"this_property": ["Our DFT code, r²SCAN single point (20 atoms, 36 k-points): 10 s on 4 vCPUs (Intel Xeon).", "Our DFT code, HSE06 single point with band energies (20 atoms, 36 k-points, bands at 5 k-points): 91 s on 16 vCPUs (Intel Xeon).", "Our DFT code, r²SCAN single point with band energies (20 atoms, 64 k-points, bands at 4 k-points): 52 s on 4 vCPUs (Intel Xeon).", "Our DFT code, r²SCAN DFPT Γ-point phonons, permittivity and Born charges with their ground state (20 atoms, 60 k-points, 144-point k-mesh for the field's response in a reduced basis): 12 min on 16 vCPUs (Intel Xeon).", "pydefect, finite-size charge corrections, 23 runs: 2 to 3 s each on 4 vCPUs (AMD EPYC), summing to 56 s.", "Its runs, timed or not, include those on the perfect crystal, and the semilocal search for the defect's structures."]}}